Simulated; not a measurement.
{"formula": "TiFeGe", "space_group": "I4/mmm", "property": "orbital make-up of the electronic states", "method": {"name": "r²SCAN, with Löwdin's projections of the states", "program": "our DFT code", "known_error": "In our tests on 61 crystals, our DFT code and VASP agreed within 0.05 eV on a centre and 1 point on a share nine times in ten, but another choice of orbitals often changes a share by 10 to 60% of itself, and typically moves a centre by 0.1 eV, or by 0.3 for an early metal's d and 0.7 for a metal's p."}, "notes": ["Our DFT code projects the states on free atoms' orbitals, made orthogonal by Löwdin's method, and our own script averages over energy, so counts and shares are approximate.", "A shell's centre is the mean energy of the middle 80% of its filled states, over all its element's atoms, and its marks are the means around their 10% and 90% points. Its count includes its share of the bonds, so a formally empty shell has one too.", "Energies are from the Fermi level, and states are counted down to −12 eV, or −17 for Ti 3d, Ge 4s and Ge 4p. A shell may have gaps between its marks, so its centre is a mean and needn't be a level. Weight in a distant band can pull a mark far out, and the centre too.", "Densities of states are of both spins, and are converged to about 5%, except beside narrow peaks and in dips. Those at the Fermi level are averaged over about 0.1 eV, so beside a steep edge they take in its tail.", "The rest of the states lies in shells that aren't named, such as most elements' outer s, or in no orbital, as between the atoms. Most metals' empty p shells aren't projected on, so their neighbours' counts and shares take in part of that weight.", "The remaining notes are on the crystal's structure and ground state.", "r²SCAN puts the magnetic metals Cr, Fe and Co too low in energy beside many of their compounds, so one that has been made can seem unstable, most of all where that element is among its competing phases.", "r²SCAN can give a metal moments that are too large, or that the real one lacks, and can choose the wrong order."], "caution": "The crystal's structure or ground state is in some doubt; see the notes after the results.", "values": {"filled_shells": {"Ti 3d": {"electrons_per_atom": 3.0, "centre_eV": -1.74, "lower_mark_eV": -5.1, "upper_mark_eV": -0.3}, "Fe 3d": {"electrons_per_atom": 6.7, "centre_eV": -2.76, "lower_mark_eV": -4.6, "upper_mark_eV": -0.9}, "Ge 4s": {"electrons_per_atom": 1.4, "centre_eV": -9.35, "lower_mark_eV": -10.7, "upper_mark_eV": -5.6}, "Ge 4p": {"electrons_per_atom": 3.3, "centre_eV": -3.38, "lower_mark_eV": -5.6, "upper_mark_eV": -1.2}}, "states_at_the_fermi_level_per_eV_per_atom": 0.55, "mean_states_per_eV_per_atom_in_ranges_from_the_fermi_level": {"−1.5 to 0 eV": 0.84, "−0.3 to 0 eV": 0.55, "0 to 0.3 eV": 0.47, "0 to 1.5 eV": 0.69}, "shares_at_the_fermi_level_percent": {"Ti 3d": 52, "Fe 3d": 34, "Ge 4p": 7, "Ge 4s": 1, "the rest": 6}, "states_at_the_fermi_level_per_eV_per_atom_of_its_element": {"Ti 3d": 0.85, "Fe 3d": 0.55, "Ge 4s": 0.01, "Ge 4p": 0.12}}, "structure": {"cell": {"a": 3.605, "c": 13.404}, "sites": [["Ti", "4e", 0, 0, 0.1712], ["Fe", "4c", 0, 0.5, 0], ["Ge", "4e", 0, 0, 0.3664]], "relaxed_in": "r²SCAN", "starting_structure": "a calculated one from the Alexandria database"}, "ground_state": {"method": "r²SCAN", "program": "our DFT code", "energy_above_hull_meV_per_atom": 11, "magnetic_order": "ferromagnetic"}, "notes_on_the_results": {"notes": ["Within 1.5 eV of the Fermi level the density of states, per eV and atom and averaged over about 0.1 eV, is highest (1.41) at the upper end of that range. Within 1.5 eV of the Fermi level it is lowest (0.38) at +0.30 eV.", "The remaining notes are on the crystal's structure and ground state.", "The crystal lies 11 meV per atom above another structure of this formula, one from our own calculations in space group Pnma."]}, "run_times": {"this_property": ["Our DFT code, r²SCAN single point with density of states (6 atoms, 10×10×10 k-mesh, 19×19×19 k-mesh for the density of states, spin-polarised): 50 s on 16 vCPUs (Intel Xeon)."]}}